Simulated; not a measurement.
{"formula": "LiCl", "space_group": "Fm-3m", "property": "an insulator's quasiparticle gap, as photoemission measures it", "method": {"name": "a repeat of G₀W₀, starting from the crystal as relaxed in r²SCAN", "program": "VASP 6.6.1", "settings": {"start": "r²SCAN"}, "as_run": ["G₀W₀ was repeated only on a coarser k-mesh and with the smaller bases, with no estimate of the repeat's own error. The corrections for finer meshes and for the largest basis are our DFT code's in both results, and are unchecked."], "by_quantity": ["band gap, least direct gap: G₀W₀ from r²SCAN"], "the_first_calculation_in_general": "One step of many-body perturbation theory corrects a starting functional's band edges for screened exchange and correlation. Excitons, phonons and spin–orbit coupling, which usually lower absorption edges, are left out. Started from r²SCAN it averaged 0.1 eV above 24 simple solids' measured gaps, and started from HSE06 0.3, scattering by 0.2. From r²SCAN, shallow filled d levels left gaps too narrow, by 1.4 eV in CuCl and 0.5 in ZnO, probably partly because our basis is incomplete. Our DFT code calculates the quasiparticle levels. Our own scripts extrapolate them in plane waves and k-points, interpolate the corrections onto the crystal's denser bands, and for heavy atoms may estimate spin–orbit coupling from its effect in r²SCAN."}, "notes": ["VASP repeated G₀W₀ from r²SCAN on the ground state's structure, with its own PAW files, on 64 k-points. VASP also repeated the runs that extrapolate the basis, up to a cutoff of 400 eV in the screening, on a coarse mesh. The corrections for finer meshes and higher cutoffs are our DFT code's."], "caution": "Some of these results are doubtful; see the notes after them.", "structure": {"cell": {"a": 5.113}, "sites": [["Li", "4a", 0, 0, 0], ["Cl", "4b", 0.5, 0.5, 0.5]], "relaxed_in": "r²SCAN", "starting_structure": "a measured one from the Crystallography Open Database"}, "values": {"band_gap_by_G₀W₀_from_r²SCAN_in_eV": 9.6, "least_direct_gap_by_G₀W₀_from_r²SCAN_in_eV": 9.6, "excess_of_the_least_direct_gap_over_the_band_gap_by_G₀W₀_from_r²SCAN_in_eV": 0}, "notes_on_the_results": {"notes": ["Band gap by G₀W₀: 9.60 eV with VASP's runs in place of those of our DFT code, against 9.55 from our DFT code alone.", "G₀W₀ was repeated only on a coarser k-mesh and with the smaller bases, with no estimate of the repeat's own error. The corrections for finer meshes and for the largest basis are our DFT code's in both results, and are unchecked."]}, "run_times": {"this_calculation": ["VASP, G₀W₀@r²SCAN quasiparticle energies with their ground state, 4 runs (2 atoms): from 28 s (4×4×4 k-mesh, 80 bands, 100 eV screening cutoff) to 73 s (16 k-points, 608 bands, 400 eV screening cutoff) on 16 vCPUs (AMD EPYC), summing to 2.6 min."]}}